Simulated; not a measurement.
{"formula": "CuF", "space_group": "F-43m", "property": "relaxed structure and ground state", "method": {"name": "PBE+D3", "program": "dft", "in_general": "The crystal is relaxed with density functional theory in a plane-wave PAW code, using PBE+D3, with spin. That is PBE, a GGA functional, with the D3(BJ) correction for dispersion forces. DFT starts from a learned potential's guess (PET-MAD or PET-OMat) where that lies near the starting structure, and from the starting structure too where the guess goes far. A few collinear magnetic orders are tried wherever a moment survives, and the relaxation keeps the starting symmetry unless such an order lowers it. All this is at 0 K, for perfectly ordered crystals, without zero-point energy, spin–orbit coupling or a Hubbard U.", "caveats": ["This zinc-blende CuF rests on an early report, and its existence is doubted."]}, "structure": {"cell": {"a": 4.824}, "sites": [["Cu", "4a", 0, 0, 0], ["F", "4c", 0.25, 0.25, 0.25]], "relaxed_in": "PBE+D3", "starting_structure": "a calculated one from the Materials Project", "before_relaxation": {"space_group": "F-43m", "cell": {"a": 4.847}, "sites": [["Cu", "4a", 0, 0, 0], ["F", "4c", 0.25, 0.25, 0.25]]}}, "values": {"volume_Å3_per_atom": 14.03, "density_g_per_cm3": 4.88, "formation_energy_eV_per_atom": -0.656, "band_gap_eV": 0.0, "magnetic_order": "none"}, "notes_on_the_results": {"notes": ["Relaxed CuF: space group F-43m, 2 atoms in the primitive cell, 14.03 Å³ per atom, 4.88 g/cm³", "Neighbours: Cu has 4 F at 2.09 Å [CuF₄ tetrahedron]. F has 4 Cu at 2.09 Å. The shortest Cu–Cu distance is 3.41 Å.", "Formation energy: −0.656 eV per atom, from fcc Cu (space group Fm-3m) and F₂ molecules.", "Magnetism: no moments. No lower state came from starting with parallel or opposed spins. The first, coarse run had moments, which died in the relaxation.", "Band gap (PBE+D3): none, so it is a metal. The density of states at the Fermi level, averaged over about 0.1 eV, is 0.80 per eV per atom."]}, "run_times": {"this_calculation": ["The learned potential PET-MAD, first guess at the structure, which DFT may not use (2 atoms): 13 s on 4 vCPUs (Intel Xeon).", "PBE+D3 single point, 7 runs: from 1 s (2 atoms, 9×9×9 k-mesh, light settings) to 6 s (2 atoms, 9×9×9 k-mesh, spin-polarised, light settings) on 4 vCPUs, summing to 23 s.", "PBE+D3 relaxation, 2 runs (2 atoms): 33 s (19×19×19 k-mesh, 4 steps) and 77 s (15×15×15 k-mesh, spin-polarised, 5 steps) on 4 vCPUs (Intel Xeon).", "PBE+D3 single point with band energies (2 atoms, 12×12×12 k-mesh, bands at 232 k-points): 6 s on 4 vCPUs (Intel Xeon).", "s-dftd3, D3 dispersion energies at several volumes (2 atoms): 1 s on 4 vCPUs (Intel Xeon).", "Together these used 10 vCPU-minutes."]}}